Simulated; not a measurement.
{"formula": "PbTiO3", "space_group": "P4mm", "property": "relaxed structure and ground state", "method": {"name": "optB86b-vdW", "program": "VASP 6.6.1", "in_general": "The crystal is relaxed with density functional theory in VASP, a plane-wave PAW code, using optB86b-vdW, a nonlocal van der Waals functional, with spin. DFT starts from a learned potential's guess (PET-MAD or PET-OMat) where that lies near the starting structure, and from the starting structure too where the guess goes far. A few collinear magnetic orders are tried wherever a moment survives, and the relaxation keeps the starting symmetry unless such an order lowers it. All this is at 0 K, for perfectly ordered crystals, without zero-point energy, spin–orbit coupling or a Hubbard U. VASP gives the energies, forces and stresses, and our own optimiser moves the atoms and the cell, with the stress corrected for the finite cutoff.", "caveats": ["Spin–orbit coupling, which is left out, may narrow this gap. In our tests on 186 insulators with lead, pooled over methods from PBE and r²SCAN to hybrids and G₀W₀, it took 0.3 eV off the gap in the median, and up to 1.4."]}, "values": {"volume_Å3_per_atom": 12.77, "density_g_per_cm3": 7.88, "formation_energy_eV_per_atom": -2.496, "band_gap_eV": 1.8, "least_direct_gap_eV": 2.28, "magnetic_order": "none"}, "structure": {"cell": {"a": 3.896, "c": 4.208}, "sites": [["Pb", "1a", 0, 0, 0], ["Ti", "1b", 0.5, 0.5, 0.465], ["O", "1b", 0.5, 0.5, 0.887], ["O", "2c", 0.5, 0, 0.3841]], "relaxed_in": "optB86b-vdW", "starting_structure": "a measured one from the Crystallography Open Database", "before_relaxation": {"space_group": "P4mm", "cell": {"a": 3.899, "c": 4.15}, "sites": [["Pb", "1a", 0, 0, 0], ["Ti", "1b", 0.5, 0.5, 0.4618], ["O", "1b", 0.5, 0.5, 0.887], ["O", "2c", 0.5, 0, 0.385]]}}, "measured": ["Measured at 298 K: a = 3.899 Å and c = 4.150 Å (Yoshiasa et al., Acta Crystallographica B, 2016; COD 2107521). The relaxed volume is 1.2% larger. In the measured cell, the relaxed fractional coordinates put every atom within 0.02 Å of its measured place."], "notes_on_the_results": {"notes": ["Relaxed PbTiO₃: space group P4mm, 5 atoms in the primitive cell, 12.77 Å³ per atom, 7.88 g/cm³", "Neighbours: Pb has 8 O (4 at 2.53 and 4 at 2.80 Å) [4 more O at 3.24 Å]. Ti has 6 O (1 at 1.78, 4 at 1.98 and 1 at 2.43 Å) [TiO₆ octahedron, uneven bonds, angles 80 to 100°]. O1 has 2 Ti at 1.78 and 2.43 Å (180° apart) and 4 Pb at 2.80 Å. O2 has 2 Ti at 1.98 Å (160° apart) and 2 Pb at 2.53 Å. The shortest Pb–Ti distance is 3.38 Å, Pb–Pb 3.90 Å and Ti–Ti 3.90 Å.", "Formation energy: −2.496 eV per atom, from fcc Pb (space group Fm-3m), ω-Ti (space group P6/mmm; optB86b-vdW puts this form 11 meV per atom lower than hcp Ti) and O₂ molecules.", "Magnetism: no moments survive from a start with parallel spins.", "Band gap (optB86b-vdW): 1.80 eV, indirect, from X to Z. The least direct gap is 2.28 eV, at Z. Spin–orbit coupling, which is left out, may narrow this gap. In our tests on 186 insulators with lead, pooled over methods from PBE and r²SCAN to hybrids and G₀W₀, it took 0.3 eV off the gap in the median, and up to 1.4."]}, "run_times": {"this_calculation": ["VASP, optB86b-vdW single point, 2 runs (5 atoms): 22 s (64 k-points, spin-polarised, light settings) and 42 s (288 k-points) on 16 vCPUs.", "The learned potential PET-OMat, finite-difference Hessian to precondition DFT's relaxation (5 atoms): 8 s on 4 vCPUs (AMD EPYC).", "VASP, optB86b-vdW relaxation (5 atoms, 64 k-points, 5 steps): 92 s on 16 vCPUs (AMD EPYC).", "VASP, optB86b-vdW single point with band energies (5 atoms, 128 k-points, bands at 98 k-points): 47 s on 16 vCPUs (AMD EPYC).", "Together these used 55 vCPU-minutes."]}}